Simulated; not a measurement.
{"case": "Si in place of Ga at the interface of Pt(001) on GaN(0001)", "method": "The results below are calculated by density functional theory, and not measured. Each follows the name of its functional. The learned potential PET-MAD relaxed 99 starting structures. From its lowest and displacements of the best, r²SCAN in our DFT code (PAW, 500 eV, Gaussian smearing of 0.1 eV) relaxed 17 to 0.02 eV/Å on a shifted 4×2 k-mesh, and gave the listed sites' values on 7×4. The slab has a dipole correction. Its two ends are held, at the distance that PET-MAD's relaxation or else the clean cell gave, unless r²SCAN's stress across it was over 0.3 GPa and so reset that. HSE06, also in our DFT code, ran on the whole cell at r²SCAN's structures. Its value is its difference from r²SCAN on 2×2, added to r²SCAN's. Taking that on 2×2 with another shift instead moves the energies and shifts that are given by up to 0.01 eV. For 3 of HSE06's sites our DFT code warned that a state with a gap or unpaired electrons might lie lower, which wasn't pursued. Band edges are the bulk crystal's in the same functional, placed in the cell by the potential at its atoms. For the lower density, only each region's lowest site, and any undistorted rival of a distorted one, were relaxed again by r²SCAN in a wider cell, with spin where they had it and values on 3×3. The meshes leave a change of under about 0.03 eV between the densities unresolved. A site has spin only where a moment is given. Nothing has spin–orbit coupling.", "check_against_measurements": "Too few measurements were found to check this method on compounds: r²SCAN missed 5 measured shifts of the barrier, all but one by hydrogen at an unknown density, by 0.06 eV (root mean square), against 0.14 eV for guessing no change. At contacts on Si and Ge the same method failed its checks of both segregation energies and shifts. No measurement tested a segregation or partition energy at a contact on a compound, which site is lowest, the barriers themselves, or any value in HSE06 or at the lower density.", "numerical_checks": "In 24 cases at contacts, r²SCAN single points in VASP came within 0.08 eV of our DFT code's for one segregation energy each and any shift, and a finer k-mesh moved those by up to 0.04 eV. A longer search found no lower site for that energy but for a form of Se in Si that only a dense sheet can take. A slab thinner by a fifth moved four dopants' energies at one contact by up to 0.07 eV from the semiconductor's interior and 0.13 eV from the metal's.", "limits": "This is one ordered interface at 0 K, with one dopant atom in each cell. It has no steps, dislocations, vacancies, clusters or second phases, which can dominate a real sample, and nothing tests whether so much of the dopant would dissolve.", "interface": "Calculated figures here are r²SCAN's, unless another method is named. Pt (fcc, space group Fm-3m, with a = 3.94 Å before straining) is laid with its (001) face on GaN(0001), and its [1 1 0] direction along the semiconductor's [−2 1 1 0]. The semiconductor has r²SCAN's own lattice, and the contact is strained to fit it, by +1.7% along that direction and −1.1% across it, with a shear strain of 3.1%. This orientation was picked because it fits a small cell, and needn't be the one in which a real film grows. The GaN ends in a plane of 8 Ga. The next plane has 9 Pt, and the one over it 9 Pt. The bonds from the semiconductor to the contact, up to 1.2 times the sum of the covalent radii, are 12 Ga–Pt of 2.46 to 3.04 Å. The slab has 24 Å of the semiconductor under 14 Å of the contact. The contact's far face is held on the strained crystal's sites, and is bare. The clean slab is calculated without spin, though r²SCAN would give the contact moments of up to 0.3 μB an atom, which the real metal lacks. Hydrogen closes 6 of the 8 bonds of the semiconductor's far face, and lone pairs fill the rest. A thick or doped crystal would screen the semiconductor's polarisation, but this slab doesn't, so an electron's energy falls by 0.035 eV for each Å of depth. The learned potential PET-MAD searched over where the contact begins and how the two lie, with single atoms of Pt added or removed, and r²SCAN relaxed 4 of its lowest structures. The lowest of those was taken. Short anneals with that potential then found no lower arrangement of the same atoms. The search may have missed a lower structure, and kept only abrupt ones, so any mixing or further reaction of the two crystals is left out. The structure wasn't compared with a measured one.", "definitions": "The segregation energy is that of the cell with Si on the lowest site found at the interface, less that with it on the lowest found in one side's interior, both in place of Ga. It is negative where the dopant prefers the interface, which reaches from about 4.0 Å under the boundary to 4.1 Å over it. The boundary is the height at which GaN, below, meets Pt. The energies in sites count from that lowest site at the interface. Every cell is neutral and has one dopant, so in an interior too the dopants form a sheet. Its carriers can pass to the other side, 1 to 2 nm away, so that reference isn't a bulk crystal's at a set Fermi level. The shift is the doped cell's barrier for electrons less the clean cell's, from the electrostatic potential at the deep atoms of each side, so that it includes any band bending in the first 1 to 2 nm. The barrier for holes changes by as much the other way. A barrier lies between the Fermi level and a band edge of bulk GaN, and is negative where the Fermi level is in that band. It wasn't tried in place of N or Pt or as an interstitial, where it may lie lower.", "warnings": ["HSE06 had a coarse k-mesh here, on which other contacts' shifts were up to about 0.1 eV off.", "Inside GaN the dopant trades some charge with Pt, which lowers that reference by an amount that depends on its depth and density.", "Some of these results are doubtful; see the notes after them."], "dopant_density_in_1e14_per_cm2": 1.42, "segregation_energy_eV": {"from the interior of GaN": {"r2SCAN": -1.31, "HSE06": -1.47}}, "electron_barrier_shift_eV": {"r2SCAN": -0.73, "HSE06": -0.79}, "lowest_site_at_the_interface": {"relaxed_in": "r2SCAN", "place": "the third atomic layer of GaN", "sort": "in place of Ga", "height_over_the_boundary_A": -3.8, "neighbours": "4 N at 1.74 to 1.80 Å", "replaces_atom": 137}, "barriers_eV": {"r2SCAN": {"clean": {"for electrons": 1.58, "for holes": 0.77}, "doped": {"for electrons": 0.85, "for holes": 1.5}}, "HSE06": {"clean": {"for electrons": 2.04, "for holes": 1.16}, "doped": {"for electrons": 1.25, "for holes": 1.95}}}, "at_a_lower_density_in_r2SCAN": {"dopant_density_in_1e14_per_cm2": 0.71, "segregation_energy_eV": {"from the interior of GaN": -1.05}, "electron_barrier_shift_eV": -0.35, "neighbours_at_the_interface": "4 N at 1.75 to 1.79 Å"}, "sites": [{"relaxed_in": "r2SCAN", "place": "the interior of GaN", "sort": "in place of Ga", "height_over_the_boundary_A": -14.2, "neighbours": "4 N at 1.77 to 1.80 Å", "replaces_atom": 71, "counts_as_the_interface": false, "energy_eV": {"r2SCAN": 1.31, "HSE06": 1.47}, "raises_the_upper_ends_levels_against_the_lowers_by_eV": {"r2SCAN": 1.47}}, {"relaxed_in": "r2SCAN", "place": "the fifth atomic layer of GaN", "sort": "in place of Ga", "height_over_the_boundary_A": -6.4, "neighbours": "4 N at 1.75 to 1.80 Å", "replaces_atom": 145, "counts_as_the_interface": false, "energy_eV": {"r2SCAN": 0.46}, "raises_the_upper_ends_levels_against_the_lowers_by_eV": {"r2SCAN": 1.13}}, {"relaxed_in": "r2SCAN", "place": "the third atomic layer of GaN", "sort": "in place of Ga", "height_over_the_boundary_A": -3.8, "neighbours": "4 N at 1.74 to 1.80 Å", "replaces_atom": 137, "counts_as_the_interface": true, "energy_eV": {"r2SCAN": 0.0, "HSE06": 0.0}, "electron_barrier_shift_eV": {"r2SCAN": -0.73, "HSE06": -0.79}}, {"relaxed_in": "r2SCAN", "place": "the first atomic layer of GaN", "sort": "in place of Ga", "height_over_the_boundary_A": -1.3, "neighbours": "3 N at 1.79 to 1.80 Å and 1 Pt at 2.30 Å", "replaces_atom": 130, "counts_as_the_interface": true, "energy_eV": {"r2SCAN": 0.07, "HSE06": 0.09}, "electron_barrier_shift_eV": {"r2SCAN": -0.22, "HSE06": -0.24}}, {"relaxed_in": "r2SCAN", "place": "the first atomic layer of GaN", "sort": "in place of Ga", "height_over_the_boundary_A": -1.3, "neighbours": "3 N at 1.79 to 1.81 Å and 1 Pt at 2.31 Å", "replaces_atom": 160, "counts_as_the_interface": true, "energy_eV": {"r2SCAN": 0.2}, "electron_barrier_shift_eV": {"r2SCAN": -0.22}}, {"relaxed_in": "r2SCAN", "place": "the first atomic layer of GaN", "sort": "in place of Ga", "height_over_the_boundary_A": -1.3, "neighbours": "3 N at 1.79 to 1.80 Å and 1 Pt at 2.31 Å", "replaces_atom": 142, "counts_as_the_interface": true, "energy_eV": {"r2SCAN": 0.22}, "electron_barrier_shift_eV": {"r2SCAN": -0.24}}], "change_in_an_electrons_potential_energy": {"about": "In r²SCAN, with the dopant on that lowest site: the median over the other atoms in slices of 4 Å, against the deep atoms of GaN.", "height_over_the_boundary_A": [-25, -22, -18, -14, -10, -6, -2, 2, 6, 10, 14], "eV": [0.0, 0.0, 0.0, 0.0, 0.0, 0.01, 0.46, 0.72, 0.73, 0.73, 0.73]}, "structures": {"about": "Cartesian positions in Å, both relaxed in r²SCAN. The doped one has the lowest site at the interface, and began from PET-MAD's relaxed structure. Atoms count from 1.", "cell": [[-6.3657, 0.0, 0.0], [3.1829, -11.0258, 0.0], [0.0, 0.0, 54.1248]], "boundary_z": 32.68, "held_atoms": [1, 2, 9, 10, 17, 18, 25, 26, 33, 34, 41, 42, 49, 50, 57, 58, 65, 66, 67, 68, 69, 70, 197, 198, 202, 203, 207, 208, 212, 213, 217, 218, 222, 223, 227, 228, 232, 233, 237, 238], "clean": ["Ga -1.649 -8.306 8.101", "N -3.176 -9.184 7.463", "Ga -1.585 -8.269 13.302", "N -1.578 -8.264 10.058", "Ga -3.175 -9.188 10.697", "N -3.175 -9.186 12.650", "N -1.583 -8.268 15.248", "Ga -3.174 -9.186 15.897", "Ga -3.176 -5.510 8.145", "N 1.597 -6.432 7.519", "Ga -3.175 -5.511 13.305", "N -3.175 -5.512 10.062", "Ga 1.591 -6.435 10.714", "N 1.600 -6.430 12.658", "N -3.174 -5.511 15.250", "Ga 1.600 -6.430 15.896", "Ga -4.839 -2.793 8.101", "N 0.007 -3.677 7.460", "Ga -4.768 -2.756 13.302", "N -4.759 -2.751 10.058", "Ga 0.008 -3.673 10.696", "N 0.008 -3.673 12.649", "N -4.766 -2.755 15.248", "Ga 0.009 -3.673 15.897", "Ga 1.663 -8.306 8.101", "N 0.007 -9.188 7.520", "Ga 1.601 -8.269 13.302", "N 1.593 -8.264 10.058", "Ga 0.008 -9.176 10.714", "N 0.008 -9.187 12.657", "N 1.600 -8.268 15.248", "Ga 0.009 -9.186 15.896", "Ga 0.007 -5.437 8.101", "N -1.583 -6.432 7.519", "Ga 0.008 -5.509 13.302", "N 0.008 -5.519 10.058", "Ga -1.575 -6.435 10.714", "N -1.584 -6.430 12.658", "N 0.009 -5.511 15.248", "Ga -1.582 -6.430 15.896", "Ga -1.513 -2.793 8.100", "N -3.176 -3.670 7.521", "Ga -1.582 -2.756 13.302", "N -1.592 -2.751 10.058", "Ga -3.175 -3.664 10.714", "N -3.175 -3.675 12.658", "N -1.582 -2.755 15.248", "Ga -3.174 -3.673 15.896", "Ga -3.176 -0.007 8.143", "N -4.768 -0.919 7.519", "Ga 0.008 -11.024 13.306", "N 0.008 -11.022 10.061", "Ga -4.771 -0.923 10.715", "N -4.765 -0.917 12.658", "N 0.009 -11.024 15.250", "Ga -4.766 -0.917 15.896", "Ga -3.176 -10.942 8.103", "N -1.583 -0.919 7.519", "Ga -3.175 -11.022 13.302", "N -6.358 -0.009 10.060", "Ga -1.580 -0.923 10.715", "N -1.584 -0.917 12.658", "N -3.174 -11.023 15.248", "Ga -1.582 -0.917 15.896", "H 1.614 -6.422 6.500", "H 0.007 -9.207 6.501", "H -1.600 -6.422 6.501", "H -3.176 -3.690 6.503", "H -4.783 -0.908 6.500", "H -1.569 -0.908 6.500", "Ga -1.582 -8.267 18.490", "N -3.174 -9.186 17.842", "Ga -1.581 -8.267 23.675", "N -1.582 -8.267 20.436", "Ga -3.173 -9.186 21.083", "N -3.173 -9.186 23.029", "Ga -3.174 -5.511 18.489", "N 1.601 -6.430 17.842", "Ga -3.173 -5.510 23.675", "N -3.173 -5.510 20.435", "Ga 1.601 -6.429 21.083", "N 1.601 -6.429 23.029", "Ga -4.765 -2.754 18.490", "N 0.009 -3.673 17.842", "Ga -4.764 -2.754 23.676", "N -4.765 -2.754 20.436", "Ga 0.010 -3.673 21.083", "N 0.010 -3.673 23.029", "Ga 1.601 -8.267 18.490", "N 0.009 -9.186 17.842", "Ga 1.601 -8.267 23.677", "N 1.601 -8.267 20.436", "Ga 0.010 -9.186 21.083", "N 0.010 -9.186 23.029", "Ga 0.009 -5.511 18.490", "N -1.582 -6.430 17.842", "Ga 0.010 -5.510 23.677", "N 0.010 -5.510 20.435", "Ga -1.582 -6.429 21.083", "N -1.581 -6.429 23.029", "Ga -1.582 -2.754 18.490", "N -3.174 -3.673 17.842", "Ga -1.581 -2.754 23.677", "N -1.582 -2.754 20.436", "Ga -3.173 -3.673 21.083", "N -3.173 -3.672 23.029", "Ga 0.009 -11.024 18.489", "N -4.765 -0.917 17.842", "Ga 0.010 -11.023 23.676", "N 0.010 -11.023 20.435", "Ga -4.765 -0.916 21.083", "N -4.764 -0.916 23.029", "Ga -3.174 -11.024 18.490", "N -1.582 -0.917 17.842", "Ga -3.173 -11.023 23.677", "N -3.173 -11.023 20.436", "Ga -1.582 -0.916 21.083", "N -1.581 -0.916 23.029", "Ga -1.578 -8.263 28.872", "N -1.581 -8.267 25.621", "Ga -3.171 -9.185 26.271", "N -3.170 -9.183 28.218", "N -1.579 -8.266 30.824", "Ga -3.178 -9.185 31.473", "Ga -3.167 -5.508 28.869", "N -3.173 -5.510 25.620", "Ga 1.603 -6.428 26.270", "N 1.604 -6.426 28.217", "N -3.170 -5.511 30.820", "Ga 1.592 -6.430 31.453", "Ga -4.758 -2.753 28.869", "N -4.764 -2.753 25.622", "Ga 0.011 -3.672 26.271", "N 0.013 -3.671 28.217", "N -4.758 -2.753 30.820", "Ga 0.006 -3.675 31.456", "Ga 1.599 -8.267 28.858", "N 1.602 -8.267 25.624", "Ga 0.009 -9.186 26.270", "N 0.007 -9.187 28.215", "N 1.591 -8.265 30.801", "Ga 0.012 -9.177 31.518", "Ga 0.006 -5.512 28.859", "N 0.010 -5.510 25.623", "Ga -1.582 -6.430 26.268", "N -1.583 -6.431 28.213", "N 0.000 -5.513 30.800", "Ga -1.574 -6.417 31.553", "Ga -1.584 -2.756 28.863", "N -1.581 -2.754 25.623", "Ga -3.173 -3.673 26.269", "N -3.172 -3.674 28.214", "N -1.585 -2.761 30.807", "Ga -3.156 -3.676 31.552", "Ga 0.010 -11.022 28.869", "N 0.010 -11.023 25.622", "Ga -4.763 -0.917 26.271", "N -4.762 -0.917 28.217", "N -3.171 -0.002 30.818", "Ga -4.757 -0.920 31.513", "Ga -3.171 -11.023 28.862", "N -3.172 -11.023 25.624", "Ga -1.581 -0.916 26.271", "N -1.581 -0.916 28.217", "N -3.174 -11.019 30.809", "Ga -1.581 -0.917 31.478", "Pt -5.027 -0.096 33.865", "Pt -3.083 -0.698 35.826", "Pt -1.148 -1.300 37.790", "Pt 0.633 -9.864 33.857", "Pt 2.572 -10.491 35.839", "Pt -5.024 -0.087 37.796", "Pt -3.259 -8.671 33.889", "Pt -1.310 -9.264 35.825", "Pt 0.619 -9.868 37.797", "Pt -3.611 -2.535 33.824", "Pt -1.676 -3.153 35.820", "Pt 0.269 -3.755 37.783", "Pt -5.552 -1.917 35.837", "Pt -3.612 -2.536 37.802", "Pt -2.194 -4.971 33.781", "Pt -0.267 -5.597 35.822", "Pt 1.691 -6.206 37.783", "Pt 0.285 -3.756 33.900", "Pt -4.130 -4.365 35.827", "Pt -2.202 -4.977 37.805", "Pt -0.780 -7.414 33.814", "Pt 1.151 -8.040 35.834", "Pt -3.257 -8.658 37.789", "Pt 1.698 -6.214 33.901", "Pt -2.718 -6.809 35.821", "Pt -0.793 -7.417 37.802", "Pt -1.132 -1.297 33.884", "Pt -5.579 -1.917 39.753", "Pt -3.666 -2.515 41.731", "Pt -1.760 -3.114 43.702", "Pt 0.139 -3.714 45.656", "Pt -4.325 -4.312 47.625", "Pt -3.101 -0.685 39.761", "Pt -1.191 -1.286 41.730", "Pt -5.650 -1.890 43.699", "Pt -3.751 -2.489 45.656", "Pt -1.849 -3.087 47.625", "Pt 2.557 -10.487 39.753", "Pt -5.079 -0.067 41.729", "Pt -3.175 -0.665 43.702", "Pt -1.275 -1.264 45.656", "Pt -5.739 -1.862 47.625", "Pt -4.165 -4.368 39.757", "Pt -2.252 -4.964 41.733", "Pt -0.346 -5.565 43.701", "Pt 1.554 -6.164 45.656", "Pt -2.910 -6.763 47.625", "Pt -1.687 -3.132 39.764", "Pt 0.224 -3.738 41.731", "Pt -4.236 -4.341 43.700", "Pt -2.336 -4.939 45.656", "Pt -0.435 -5.538 47.625", "Pt -2.748 -6.815 39.761", "Pt -0.837 -7.413 41.732", "Pt 1.069 -8.016 43.700", "Pt -3.397 -8.615 45.656", "Pt -1.496 -9.213 47.625", "Pt -0.271 -5.580 39.762", "Pt 1.640 -6.192 41.731", "Pt -2.821 -6.793 43.701", "Pt -0.922 -7.389 45.656", "Pt 0.980 -7.988 47.625", "Pt -1.333 -9.262 39.760", "Pt 0.578 -9.862 41.730", "Pt 2.484 -10.466 43.699", "Pt -5.166 -0.039 45.656", "Pt -3.264 -0.637 47.625", "Pt 1.143 -8.031 39.757", "Pt -3.310 -8.644 41.729", "Pt -1.406 -9.242 43.702", "Pt 0.493 -9.840 45.656", "Pt 2.395 -10.438 47.625"], "doped": ["Ga -1.649 -8.306 8.135", "N -3.176 -9.184 7.497", "Ga -1.587 -8.265 13.332", "N -1.579 -8.263 10.091", "Ga -3.176 -9.186 10.729", "N -3.176 -9.183 12.680", "N -1.585 -8.263 15.277", "Ga -3.176 -9.181 15.924", "Ga -3.176 -5.510 8.179", "N 1.597 -6.432 7.553", "Ga -3.176 -5.508 13.335", "N -3.176 -5.510 10.095", "Ga 1.590 -6.434 10.746", "N 1.599 -6.426 12.688", "N -3.176 -5.506 15.279", "Ga 1.598 -6.425 15.924", "Ga -4.839 -2.793 8.134", "N 0.007 -3.677 7.494", "Ga -4.769 -2.753 13.332", "N -4.759 -2.749 10.090", "Ga 0.007 -3.672 10.728", "N 0.007 -3.670 12.680", "N -4.768 -2.750 15.277", "Ga 0.007 -3.668 15.925", "Ga 1.663 -8.306 8.135", "N 0.007 -9.188 7.554", "Ga 1.600 -8.265 13.332", "N 1.592 -8.263 10.091", "Ga 0.007 -9.174 10.745", "N 0.007 -9.184 12.688", "N 1.598 -8.263 15.277", "Ga 0.007 -9.181 15.924", "Ga 0.007 -5.437 8.134", "N -1.583 -6.432 7.553", "Ga 0.007 -5.505 13.332", "N 0.007 -5.517 10.091", "Ga -1.576 -6.433 10.746", "N -1.585 -6.426 12.688", "N 0.007 -5.505 15.277", "Ga -1.585 -6.425 15.923", "Ga -1.513 -2.793 8.134", "N -3.176 -3.670 7.555", "Ga -1.583 -2.753 13.332", "N -1.593 -2.749 10.090", "Ga -3.176 -3.662 10.746", "N -3.176 -3.672 12.688", "N -1.584 -2.750 15.277", "Ga -3.176 -3.668 15.924", "Ga -3.176 -0.007 8.177", "N -4.768 -0.919 7.552", "Ga 0.007 -11.021 13.336", "N 0.007 -11.020 10.094", "Ga -4.772 -0.921 10.746", "N -4.767 -0.914 12.688", "N 0.007 -11.019 15.279", "Ga -4.768 -0.912 15.924", "Ga -3.176 -10.942 8.137", "N -1.583 -0.919 7.552", "Ga -3.176 -11.018 13.331", "N -6.359 -0.008 10.093", "Ga -1.581 -0.921 10.746", "N -1.586 -0.914 12.688", "N -3.176 -11.019 15.277", "Ga -1.584 -0.912 15.924", "H 1.614 -6.422 6.534", "H 0.007 -9.206 6.535", "H -1.600 -6.422 6.534", "H -3.176 -3.690 6.537", "H -4.783 -0.908 6.534", "H -1.569 -0.908 6.534", "Ga -1.585 -8.260 18.515", "N -3.176 -9.179 17.869", "Ga -1.586 -8.261 23.707", "N -1.586 -8.257 20.459", "Ga -3.175 -9.178 21.105", "N -3.174 -9.176 23.050", "Ga -3.176 -5.504 18.515", "N 1.598 -6.423 17.870", "Ga -3.181 -5.500 23.700", "N -3.175 -5.502 20.460", "Ga 1.597 -6.419 21.103", "N 1.597 -6.417 23.046", "Ga -4.768 -2.747 18.517", "N 0.006 -3.666 17.870", "Ga -4.769 -2.742 23.700", "N -4.768 -2.745 20.461", "Ga 0.006 -3.664 21.108", "N 0.006 -3.664 23.052", "Ga 1.598 -8.261 18.516", "N 0.006 -9.179 17.869", "Ga 1.597 -8.256 23.679", "N 1.597 -8.259 20.461", "Ga 0.004 -9.178 21.105", "N 0.002 -9.175 23.050", "Ga 0.005 -5.504 18.516", "N -1.585 -6.423 17.868", "Ga 0.009 -5.500 23.701", "N 0.004 -5.502 20.461", "Ga -1.585 -6.421 21.112", "N -1.586 -6.422 23.061", "Ga -1.585 -2.747 18.517", "N -3.177 -3.666 17.869", "Ga -1.586 -2.745 23.700", "N -1.585 -2.745 20.462", "Ga -3.177 -3.664 21.108", "N -3.178 -3.664 23.052", "Ga 0.006 -11.017 18.515", "N -4.768 -0.910 17.869", "Ga 0.006 -11.011 23.702", "N 0.006 -11.016 20.460", "Ga -4.768 -0.907 21.109", "N -4.769 -0.903 23.054", "Ga -3.177 -11.017 18.516", "N -1.585 -0.910 17.869", "Ga -3.178 -11.011 23.704", "N -3.177 -11.015 20.460", "Ga -1.585 -0.907 21.109", "N -1.586 -0.905 23.055", "Ga -1.583 -8.215 28.914", "N -1.587 -8.265 25.665", "Ga -3.197 -9.166 26.289", "N -3.301 -9.091 28.263", "N -1.587 -8.253 30.813", "Ga -3.196 -9.170 31.477", "Ga -3.170 -5.506 28.910", "N -3.187 -5.504 25.647", "Ga 1.597 -6.435 26.287", "N 1.596 -6.569 28.258", "N -3.176 -5.501 30.820", "Ga 1.585 -6.424 31.465", "Ga -4.765 -2.723 28.907", "N -4.769 -2.733 25.640", "Ga 0.010 -3.658 26.295", "N 0.022 -3.674 28.227", "N -4.763 -2.730 30.829", "Ga 0.003 -3.660 31.503", "Si 1.591 -8.249 28.869", "N 1.596 -8.255 25.616", "Ga 0.022 -9.167 26.287", "N 0.122 -9.094 28.260", "N 1.583 -8.249 30.613", "Ga 0.005 -9.151 31.555", "Ga -0.003 -5.510 28.898", "N 0.013 -5.504 25.649", "Ga -1.588 -6.413 26.287", "N -1.589 -6.414 28.214", "N -0.001 -5.502 30.802", "Ga -1.576 -6.403 31.607", "Ga -1.589 -2.761 28.903", "N -1.586 -2.747 25.639", "Ga -3.182 -3.660 26.294", "N -3.194 -3.677 28.225", "N -1.587 -2.749 30.820", "Ga -3.160 -3.667 31.590", "Ga 0.026 -11.006 28.917", "N 0.008 -11.002 25.649", "Ga -4.769 -0.896 26.296", "N -4.769 -0.851 28.229", "N -3.176 0.021 30.827", "Ga -4.767 -0.902 31.546", "Ga -3.202 -11.010 28.906", "N -3.181 -11.001 25.651", "Ga -1.588 -0.911 26.294", "N -1.590 -0.915 28.225", "N -3.190 -11.002 30.814", "Ga -1.593 -0.900 31.542", "Pt -4.907 -0.130 33.884", "Pt -2.959 -0.722 35.825", "Pt -1.045 -1.327 37.791", "Pt 0.774 -9.918 33.808", "Pt 2.686 -10.514 35.833", "Pt -4.920 -0.110 37.790", "Pt -3.142 -8.696 33.858", "Pt -1.189 -9.293 35.812", "Pt 0.725 -9.895 37.800", "Pt -3.491 -2.574 33.847", "Pt -1.555 -3.197 35.830", "Pt 0.374 -3.793 37.782", "Pt -5.435 -1.954 35.847", "Pt -3.507 -2.571 37.797", "Pt -2.068 -5.015 33.786", "Pt -0.141 -5.654 35.814", "Pt 1.794 -6.245 37.783", "Pt 0.413 -3.802 33.908", "Pt -4.010 -4.421 35.827", "Pt -2.096 -5.020 37.801", "Pt -0.636 -7.477 33.767", "Pt 1.270 -8.084 35.823", "Pt -3.154 -8.687 37.789", "Pt 1.831 -6.266 33.876", "Pt -2.591 -6.860 35.810", "Pt -0.687 -7.455 37.801", "Pt -1.001 -1.350 33.889", "Pt -5.499 -1.940 39.745", "Pt -3.621 -2.531 41.724", "Pt -1.744 -3.119 43.701", "Pt 0.139 -3.714 45.656", "Pt -4.325 -4.312 47.625", "Pt -3.022 -0.708 39.757", "Pt -1.146 -1.301 41.728", "Pt -5.634 -1.896 43.699", "Pt -3.751 -2.489 45.656", "Pt -1.849 -3.087 47.625", "Pt 2.636 -10.509 39.754", "Pt -5.033 -0.085 41.726", "Pt -3.158 -0.673 43.701", "Pt -1.275 -1.264 45.656", "Pt -5.739 -1.862 47.625", "Pt -4.088 -4.396 39.752", "Pt -2.208 -4.977 41.731", "Pt -0.329 -5.568 43.702", "Pt 1.554 -6.164 45.656", "Pt -2.910 -6.763 47.625", "Pt -1.610 -3.158 39.758", "Pt 0.268 -3.750 41.728", "Pt -4.219 -4.345 43.700", "Pt -2.336 -4.939 45.656", "Pt -0.435 -5.538 47.625", "Pt -2.671 -6.842 39.760", "Pt -0.794 -7.427 41.734", "Pt 1.085 -8.021 43.702", "Pt -3.397 -8.615 45.656", "Pt -1.496 -9.213 47.625", "Pt -0.196 -5.606 39.763", "Pt 1.683 -6.204 41.733", "Pt -2.804 -6.797 43.701", "Pt -0.922 -7.389 45.656", "Pt 0.980 -7.988 47.625", "Pt -1.255 -9.287 39.760", "Pt 0.622 -9.877 41.732", "Pt 2.500 -10.473 43.700", "Pt -5.166 -0.039 45.656", "Pt -3.264 -0.637 47.625", "Pt 1.219 -8.054 39.762", "Pt -3.266 -8.659 41.731", "Pt -1.390 -9.250 43.702", "Pt 0.493 -9.840 45.656", "Pt 2.395 -10.438 47.625"]}, "notes_on_the_results": {"warnings": ["In r²SCAN a site in the first atomic layer of GaN is only 0.07 eV over the interface's lowest and gives a shift of −0.22 eV, so the shift hangs on which is taken.", "The clean cell has a built-in field, so its band edges are followed to the boundary, and in r²SCAN its barriers change by 0.03 eV for each Å by which that is placed differently.", "In r²SCAN a site about halfway to the interior of GaN differs from the like site there by −0.85 eV, so that reference depends on its depth or its neighbours.", "In r²SCAN the segregation energy from GaN changes by +0.26 eV at the lower density, so the main value isn't a lone dopant's."]}, "run_times": ["r²SCAN relaxation in our DFT code, 21 runs (238 atoms): 614 to 2,898 s each on 16 vCPUs (AMD EPYC).", "search of the dopant's sites with the learned potential PET-MAD (238 atoms): 648 s on 16 vCPUs (AMD EPYC).", "r²SCAN single point in our DFT code, 10 runs (238 atoms): 549 to 2,304 s each on 32 vCPUs (AMD EPYC).", "HSE06 single point in our DFT code, 8 runs (238 atoms): 482 to 661 s each on 32 vCPUs (AMD EPYC).", "r²SCAN single point in our DFT code, 8 runs (238 atoms): 175 to 315 s each on 16 vCPUs (AMD EPYC).", "r²SCAN relaxation in our DFT code, 3 runs (476 atoms): 587 to 1,405 s each on 32 vCPUs (AMD EPYC).", "r²SCAN single point in our DFT code, 3 runs (476 atoms): 1,296 to 2,078 s each on 60 vCPUs (Intel Xeon).", "r²SCAN band edges of a bulk crystal in our DFT code, 2 runs (4 atoms): 7 to 9 s each on 16 vCPUs (AMD EPYC).", "HSE06 band edges of a bulk crystal in our DFT code (4 atoms): 11 s on 16 vCPUs (AMD EPYC)."]}